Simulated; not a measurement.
{"series": "the reactions of one N vacancy (at N132, a vacancy of N) in a stack of SiO₂ on the polar faces of Al₀.₂₅Ga₀.₇₅N, by the reagent", "what_changes": "the reagent", "about": "These values are gathered from the members' own records, and the series may have further members that aren't given here. A pair of members is compared in the methods that have both. The methods disagree on it if two put it in opposite orders, each by more than any stated margin, and it's otherwise too close to tell if one is within that margin. Signs are counted likewise. A percentage is null where the mean size is within the margin. Agreement between methods doesn't show that they're right.", "quantities": [{"quantity": "the barrier from the start, in eV", "methods_and_checks": ["Plane-wave PAW DFT, with waves that fade out about a cutoff of 510 eV and end at 561, the one k-point (¼, ¼, ¼) and 0.01 eV of Gaussian smearing. A learned potential proposed each route, and r²SCAN and HSE06 each relaxed its ends and its elastic band, unless a member's note says otherwise. The other hybrids are single points on HSE06's path, and the other functionals on r²SCAN's. Each member has its own lowest route, so the partner atoms can differ, as well as what the series changes. A route has a start and an end. Each is this route's own local minimum, with the reactants or the products side by side, and their lowest form can lie well under it. Against 10 measured activation energies of H₂'s reaction with dangling bonds and of the H's loss, with zero-point terms, HSE06 was 0.35 eV off on average (16% of their size). That missed our marks, but beat predicting no change between like cases. The others' mean misses were: HISS 0.36 eV (17%), r²SCAN 0.39 eV (18%). At the Si and Ge of a channel, its barriers counted from H₂ in the gas were on average 0.33 eV too low (21%), and its energies to free an H atom 0.48 eV too high (18%). Some of the measured barriers count from H₂ dissolved in the oxide, which could move that first error by 0.1 eV (6%) either way. Those are all in Si, SiGe, SiC or SiO₂, and no other material's, passivant's or step's energy was checked."], "members": [{"member": "H that leaves", "note": "The step is H in the N vacancy → the vacancy + H on a nearby anion, in a cell of charge +2. In HSE06 and r²SCAN an atom over 5 Å away moves by over 0.4 Å between the ends, so the energies may include a change in the stack itself.", "HSE06": 1.47, "HISS": 1.65, "r²SCAN": 1.49}, {"member": "H₂", "note": "The step is the N vacancy + H₂ → 2 H on its cations, in a cell of charge +1.", "HSE06": 1.19, "HISS": 1.23, "r²SCAN": 1.17}], "agreement": {"margin": 0.05, "all methods": {"on_each_member's_sign": {"agree": 2, "disagree": 0}, "on_each_pair's_order": {"agree": 1, "disagree": 0}}, "HISS against HSE06": {"on_each_member's_sign": {"agree": 2, "disagree": 0}, "on_each_pair's_order": {"agree": 1, "disagree": 0}, "mean_difference": 0.11, "mean_absolute_difference_as_percent_of_the_mean_size": 8.3, "mean_absolute_difference_in_changes_between_members_as_percent_of_their_mean_size": 50.0}, "r²SCAN against HSE06": {"on_each_member's_sign": {"agree": 2, "disagree": 0}, "on_each_pair's_order": {"agree": 1, "disagree": 0}, "mean_difference": 0.0, "mean_absolute_difference_as_percent_of_the_mean_size": 1.5, "mean_absolute_difference_in_changes_between_members_as_percent_of_their_mean_size": 14.3}}}, {"quantity": "the reverse barrier, in eV", "methods_and_checks": ["Plane-wave PAW DFT, with waves that fade out about a cutoff of 510 eV and end at 561, the one k-point (¼, ¼, ¼) and 0.01 eV of Gaussian smearing. A learned potential proposed each route, and r²SCAN and HSE06 each relaxed its ends and its elastic band, unless a member's note says otherwise. The other hybrids are single points on HSE06's path, and the other functionals on r²SCAN's. Each member has its own lowest route, so the partner atoms can differ, as well as what the series changes. A route has a start and an end. Each is this route's own local minimum, with the reactants or the products side by side, and their lowest form can lie well under it. Against 10 measured activation energies of H₂'s reaction with dangling bonds and of the H's loss, with zero-point terms, HSE06 was 0.35 eV off on average (16% of their size). That missed our marks, but beat predicting no change between like cases. The others' mean misses were: HISS 0.36 eV (17%), r²SCAN 0.39 eV (18%). At the Si and Ge of a channel, its barriers counted from H₂ in the gas were on average 0.33 eV too low (21%), and its energies to free an H atom 0.48 eV too high (18%). Some of the measured barriers count from H₂ dissolved in the oxide, which could move that first error by 0.1 eV (6%) either way. Those are all in Si, SiGe, SiC or SiO₂, and no other material's, passivant's or step's energy was checked."], "members": [{"member": "H that leaves", "note": "The step is H in the N vacancy → the vacancy + H on a nearby anion, in a cell of charge +2. In HSE06 and r²SCAN an atom over 5 Å away moves by over 0.4 Å between the ends, so the energies may include a change in the stack itself.", "HSE06": 2.18, "HISS": 2.41, "r²SCAN": 2.06}, {"member": "H₂", "note": "The step is the N vacancy + H₂ → 2 H on its cations, in a cell of charge +1.", "HSE06": 1.64, "HISS": 1.87, "r²SCAN": 1.63}], "agreement": {"margin": 0.05, "all methods": {"on_each_member's_sign": {"agree": 2, "disagree": 0}, "on_each_pair's_order": {"agree": 1, "disagree": 0}}, "HISS against HSE06": {"on_each_member's_sign": {"agree": 2, "disagree": 0}, "on_each_pair's_order": {"agree": 1, "disagree": 0}, "mean_difference": 0.23, "mean_absolute_difference_as_percent_of_the_mean_size": 12.0, "mean_absolute_difference_in_changes_between_members_as_percent_of_their_mean_size": 0.0}, "r²SCAN against HSE06": {"on_each_member's_sign": {"agree": 2, "disagree": 0}, "on_each_pair's_order": {"agree": 1, "disagree": 0}, "mean_difference": -0.065, "mean_absolute_difference_as_percent_of_the_mean_size": 3.4, "mean_absolute_difference_in_changes_between_members_as_percent_of_their_mean_size": 20.4}}}, {"quantity": "the reaction energy, in eV", "methods_and_checks": ["Plane-wave PAW DFT, with waves that fade out about a cutoff of 510 eV and end at 561, the one k-point (¼, ¼, ¼) and 0.01 eV of Gaussian smearing. A learned potential proposed each route, and r²SCAN and HSE06 each relaxed its ends and its elastic band, unless a member's note says otherwise. The other hybrids are single points on HSE06's path, and the other functionals on r²SCAN's. Each member has its own lowest route, so the partner atoms can differ, as well as what the series changes. A route has a start and an end. Each is this route's own local minimum, with the reactants or the products side by side, and their lowest form can lie well under it. Against 10 measured activation energies of H₂'s reaction with dangling bonds and of the H's loss, with zero-point terms, HSE06 was 0.35 eV off on average (16% of their size). That missed our marks, but beat predicting no change between like cases. The others' mean misses were: HISS 0.36 eV (17%), r²SCAN 0.39 eV (18%). At the Si and Ge of a channel, its barriers counted from H₂ in the gas were on average 0.33 eV too low (21%), and its energies to free an H atom 0.48 eV too high (18%). Some of the measured barriers count from H₂ dissolved in the oxide, which could move that first error by 0.1 eV (6%) either way. Those are all in Si, SiGe, SiC or SiO₂, and no other material's, passivant's or step's energy was checked."], "members": [{"member": "H that leaves", "note": "The step is H in the N vacancy → the vacancy + H on a nearby anion, in a cell of charge +2. In HSE06 and r²SCAN an atom over 5 Å away moves by over 0.4 Å between the ends, so the energies may include a change in the stack itself.", "HSE06": -0.72, "HISS": -0.76, "r²SCAN": -0.57}, {"member": "H₂", "note": "The step is the N vacancy + H₂ → 2 H on its cations, in a cell of charge +1.", "HSE06": -0.45, "HISS": -0.64, "r²SCAN": -0.46}], "agreement": {"margin": 0.05, "all methods": {"on_each_member's_sign": {"agree": 2, "disagree": 0}, "on_each_pair's_order": {"agree": 1, "disagree": 0}}, "HISS against HSE06": {"on_each_member's_sign": {"agree": 2, "disagree": 0}, "on_each_pair's_order": {"agree": 1, "disagree": 0}, "mean_difference": -0.115, "mean_absolute_difference_as_percent_of_the_mean_size": 19.7, "mean_absolute_difference_in_changes_between_members_as_percent_of_their_mean_size": 55.6}, "r²SCAN against HSE06": {"on_each_member's_sign": {"agree": 2, "disagree": 0}, "on_each_pair's_order": {"agree": 1, "disagree": 0}, "mean_difference": 0.07, "mean_absolute_difference_as_percent_of_the_mean_size": 13.7, "mean_absolute_difference_in_changes_between_members_as_percent_of_their_mean_size": 59.3}}}]}